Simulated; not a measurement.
{"formula": "C14H8CdN4O4", "space_group": "P2_1/c", "property": "spin–orbit splittings at the band edges", "method": {"name": "r²SCAN with spin–orbit coupling", "program": "dft", "known_error": "In our tests on 11 semiconductors with no atom heavier than tellurium, r²SCAN's split-off energies were typically 5% under the measured ones (in Carrier and Wei, arXiv:cond-mat/0403409), while its gaps are usually too narrow, and its spin splittings have had only one test against measurement (Sakano et al., arXiv:1205.3005)."}, "notes": ["The bands, and so the gap, were made self-consistent with spin–orbit coupling, with no atom moved.", "The crystal has an inversion, which with time reversal keeps every level twofold, so no band's spins are split.", "Coordinates of k are in the reciprocal axes of the conventional cell.", "The remaining notes are on the crystal's structure and ground state.", "The gap in r²SCAN+rVV10 is typically 20 to 30% too narrow, by our tests."], "values": {"r²SCAN_gap_without_the_coupling_eV": 3.63, "r²SCAN_gap_with_the_coupling_eV": 3.63, "valence_top_at": "zone-boundary point k = (0.5, 0, 0)", "conduction_bottom_at": "Γ", "valence_spin_splitting_meV": 0, "valence_spin_splitting_coefficient_α_eV_Å": 0, "conduction_spin_splitting_meV": 0, "conduction_spin_splitting_coefficient_α_eV_Å": 0}, "structure": {"cell": {"a": 4.69, "b": 13.343, "c": 10.116, "beta": 99.77}, "sites": [["Cd", "2a", 0, 0, 0], ["C", "4e", 0.0433, 0.1879, 0.6513], ["C", "4e", 0.0283, 0.7133, 0.3498], ["C", "4e", 0.2829, 0.2286, 0.0162], ["C", "4e", 0.3744, 0.0883, 0.5339], ["C", "4e", 0.4157, 0.072, 0.4028], ["C", "4e", 0.4371, 0.0315, 0.7788], ["C", "4e", 0.4593, 0.0162, 0.6328], ["O", "4e", 0.2245, 0.5093, 0.3168], ["O", "4e", 0.3665, 0.5815, 0.651], ["N", "4e", 0.1231, 0.1617, 0.0662], ["N", "4e", 0.2422, 0.1786, 0.5656], ["H", "4e", 0.0324, 0.6249, 0.7978], ["H", "4e", 0.1767, 0.6753, 0.2967], ["H", "4e", 0.3391, 0.1271, 0.3262], ["H", "4e", 0.4326, 0.2123, 0.9489]], "relaxed_in": "r²SCAN+rVV10", "starting_structure": "a measured one from the Crystallography Open Database"}, "ground_state": {"method": "r²SCAN+rVV10", "program": "dft", "energy_above_hull_meV_per_atom": 215, "magnetic_order": "none"}, "notes_on_the_results": {"notes": ["Without the coupling, neither edge is a threefold level that lies clear of the other bands, so no split-off energy is given."]}, "run_times": {"this_property": ["r²SCAN single point, 2 runs (62 atoms): 9 s (20 k-points) and 23 s (64 k-points) on 16 vCPUs (AMD EPYC).", "r²SCAN single point with band energies, 2 runs (62 atoms, 20 k-points): 16 s (bands at 20 k-points) and 31 s (bands at 57 k-points) on 16 vCPUs (AMD EPYC).", "r²SCAN+SOC single point with band energies (62 atoms, 20 k-points, with a search for the band edges over many further k-points): 36 s on 16 vCPUs (AMD EPYC).", "Together these used 31 vCPU-minutes."]}}